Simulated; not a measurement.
{"formula": "Fe3Ni5", "space_group": "Cmmm", "property": "magnetic moments under pressure", "method": {"name": "r²SCAN, from cells of slightly less and more volume with the shape and atoms relaxed, at 0 K", "program": "dft", "known_error": "In our tests of r²SCAN on three strongly magnetic metals, the net moment's fall with pressure was within 12% of the measured one in two of them, but three times too small in YFe₂, and in 29 crystals whose d ln m/d ln V was 1 or more, another meta-GGA found no magnetic order in half, and typically differed by a factor of two in the rest."}, "notes": ["The remaining notes are on the crystal's structure and ground state.", "r²SCAN puts the magnetic metals Cr, Fe and Co too low in energy beside many of their compounds, so one that has been made can seem unstable, most of all where that element is among its competing phases.", "r²SCAN can give a metal moments that are too large, or that the real one lacks, and can choose the wrong order."], "structure": {"cell": {"a": 7.062, "b": 7.113, "c": 3.51}, "sites": [["Fe", "2a", 0, 0, 0], ["Fe", "4j", 0, 0.2541, 0.5], ["Ni", "2b", 0.5, 0, 0], ["Ni", "4e", 0.25, 0.25, 0], ["Ni", "4h", 0.2502, 0, 0.5]], "relaxed_in": "r²SCAN", "starting_structure": "a calculated one from the Alexandria database"}, "values": {"log_moment_slope_with_log_volume": 0.4, "hydrostatic_bulk_modulus_GPa": 205}, "ground_state": {"method": "r²SCAN", "program": "dft", "energy_above_hull_meV_per_atom": 13, "magnetic_order": "ferromagnetic"}, "notes_on_the_results": {"notes": ["With 2% less and more volume (steps of 0.02 in ln V), and the shape and atoms relaxed, in the same magnetic order, the pressure changes by +4.30 and −3.91 GPa, which is a bulk modulus of 205 GPa. Each 1% of volume changes a by 0.31%, b by 0.34% and c by 0.35%.", "The integral of the spin density's size, which is 1.79 μB per atom, changes by −0.80% when squeezed and by +0.79% when stretched, so d ln m/d ln V is 0.40. The net moment changes by −0.065 and +0.066 μB per formula unit."]}, "run_times": {"this_property": ["r²SCAN relaxation in a fixed cell, 8 runs (8 atoms, 1,008 k-points, spin-polarised): from 17 s (1 step) to 31 s (3 steps) on 16 vCPUs (AMD EPYC), summing to 3.1 min."]}}